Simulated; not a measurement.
{"series": "CH3CHOH* → CH3CHO* + H*, on the clean faces of conductors", "what_changes": "the face", "about": "These values are gathered from the members' own records, and the series may have further members that aren't given here. A pair of members is compared in the methods that have both. The methods disagree on it if two put it in opposite orders, each by more than any stated margin, and it's otherwise too close to tell if one is within that margin. Signs are counted likewise. A percentage is null where the mean size is within the margin. Agreement between methods doesn't show that they're right.", "quantities": [{"quantity": "the reaction's energy, in eV", "methods_and_checks": ["Plane-wave PAW DFT. rev-vdW-DF2 made the structures and vibrations, from starts that learned potentials proposed, and r²SCAN+rVV10, optB88-vdW and RPBE are single points on those structures. optB88-vdW is close kin to rev-vdW-DF2, so their agreement shows little, and RPBE has no dispersion, so it binds large fragments too weakly. A star marks what is adsorbed. Each fragment is alone in its cell on a clean face, where a film that grows is crowded and rough. Energies are electronic, with no zero-point energy unless they say so. Against 9 binding energies of H, O and small molecules on Ru, Rh and Ir, derived from measurements, the mean absolute error was 0.33 eV (29% of the mean size) in rev-vdW-DF2, 0.49 (43%) in r²SCAN+rVV10, 0.33 (29%) in optB88-vdW and 0.29 (25%) in RPBE. In rev-vdW-DF2, all of them were too strong. RPBE's error is mostly that of NH₃ and two alkanes, which it binds too weakly or not at all. In rev-vdW-DF2, 7 differences between them of over 0.2 eV (0.61 on average) were 25% off, and 100% had the right sign. So rev-vdW-DF2 missed our pass mark (0.2 eV and 25%, with differences under 50% off and 85% right in sign). Trends between faces are barely tested. No measured case had a halogen, a precursor or a large ligand, or was on Mo or a compound."], "members": [{"member": "Co(0001)", "rev-vdW-DF2": -0.64, "r²SCAN+rVV10": -0.79, "optB88-vdW": -0.65, "RPBE": -0.55}, {"member": "Cu(111)", "rev-vdW-DF2": -0.31, "r²SCAN+rVV10": -0.34, "optB88-vdW": -0.31, "RPBE": -0.57}, {"member": "Ir(111)", "rev-vdW-DF2": -0.01, "r²SCAN+rVV10": -0.05, "optB88-vdW": 0.0, "RPBE": 0.1}, {"member": "Mo(110)", "rev-vdW-DF2": -1.27, "r²SCAN+rVV10": -1.38, "optB88-vdW": -1.25, "RPBE": -1.15}, {"member": "Ni(111)", "rev-vdW-DF2": -0.49, "r²SCAN+rVV10": -0.62, "optB88-vdW": -0.46, "RPBE": -0.32}, {"member": "Pt(111)", "rev-vdW-DF2": 0.34, "r²SCAN+rVV10": 0.17, "optB88-vdW": 0.44, "RPBE": 0.64}, {"member": "Rh(111)", "rev-vdW-DF2": -0.27, "r²SCAN+rVV10": -0.34, "optB88-vdW": -0.22, "RPBE": -0.12}, {"member": "Ru(0001)", "rev-vdW-DF2": -0.52, "r²SCAN+rVV10": -0.54, "optB88-vdW": -0.54, "RPBE": -0.43}, {"member": "W(110)", "rev-vdW-DF2": -1.3, "r²SCAN+rVV10": -1.49, "optB88-vdW": -1.25, "RPBE": -1.21}], "agreement": {"margin": 0.05, "all methods but RPBE": {"on_each_member's_sign": {"agree": 8, "disagree": 0, "too_close_to_tell": 1}, "on_each_pair's_order": {"agree": 33, "disagree": 1, "too_close_to_tell": 2}}, "all methods": {"on_each_member's_sign": {"agree": 8, "disagree": 0, "too_close_to_tell": 1}, "on_each_pair's_order": {"agree": 30, "disagree": 3, "too_close_to_tell": 3}}, "r²SCAN+rVV10 against rev-vdW-DF2": {"on_each_member's_sign": {"agree": 8, "disagree": 0, "too_close_to_tell": 1}, "on_each_pair's_order": {"agree": 33, "disagree": 0, "too_close_to_tell": 3}, "mean_difference": -0.101, "mean_absolute_difference_as_percent_of_the_mean_size": 17.7, "mean_absolute_difference_in_changes_between_members_as_percent_of_their_mean_size": 12.2}, "optB88-vdW against rev-vdW-DF2": {"on_each_member's_sign": {"agree": 8, "disagree": 0, "too_close_to_tell": 1}, "on_each_pair's_order": {"agree": 33, "disagree": 0, "too_close_to_tell": 3}, "mean_difference": 0.0256, "mean_absolute_difference_as_percent_of_the_mean_size": 5.6, "mean_absolute_difference_in_changes_between_members_as_percent_of_their_mean_size": 6.9}, "RPBE against rev-vdW-DF2": {"on_each_member's_sign": {"agree": 8, "disagree": 0, "too_close_to_tell": 1}, "on_each_pair's_order": {"agree": 30, "disagree": 2, "too_close_to_tell": 4}, "mean_difference": 0.0956, "mean_absolute_difference_as_percent_of_the_mean_size": 26.8, "mean_absolute_difference_in_changes_between_members_as_percent_of_their_mean_size": 23.3}}}, {"quantity": "the barrier, as the rise from the reactants to the highest of them, the top and the products, in eV", "methods_and_checks": ["Plane-wave PAW DFT. rev-vdW-DF2 made the structures and vibrations, from starts that learned potentials proposed, and r²SCAN+rVV10, optB88-vdW and RPBE are single points on those structures. optB88-vdW is close kin to rev-vdW-DF2, so their agreement shows little, and RPBE has no dispersion, so it binds large fragments too weakly. A star marks what is adsorbed. Each fragment is alone in its cell on a clean face, where a film that grows is crowded and rough. Energies are electronic, with no zero-point energy unless they say so. Against 15 barriers of small molecules on Ru, Rh, Ir and NiAl, derived from measurements (three are those of functionals that match molecular beams, one of them RPBE), the mean absolute error was 0.41 eV (46% of the mean size) in rev-vdW-DF2, 0.50 (55%) in r²SCAN+rVV10, 0.35 (39%) in optB88-vdW and 0.16 (18%) in RPBE. On average rev-vdW-DF2 put the 7 from the gas 0.56 eV (77%) too low, the 5 splittings on the surface 0.29 eV (31%) too low and the 3 recombinations 0.28 eV (22%) too high. In rev-vdW-DF2, 29 differences between them of over 0.2 eV (0.87 on average) were 58% off, and 86% had the right sign. So rev-vdW-DF2 missed our pass mark (0.2 eV and 25%, with differences under 50% off and 85% right in sign). RPBE met it. Trends between faces are barely tested. No measured case had a halogen, a precursor or a large ligand, or was on Mo or a silicide."], "members": [{"member": "Co(0001)", "rev-vdW-DF2": 0.69, "r²SCAN+rVV10": 0.72, "optB88-vdW": 0.76, "RPBE": 0.77}, {"member": "Cu(111)", "rev-vdW-DF2": 0.64, "r²SCAN+rVV10": 0.84, "optB88-vdW": 0.69, "RPBE": 0.36}, {"member": "Ir(111)", "rev-vdW-DF2": 0.68, "r²SCAN+rVV10": 0.77, "optB88-vdW": 0.71, "RPBE": 0.75}, {"member": "Mo(110)", "rev-vdW-DF2": 0.54, "r²SCAN+rVV10": 0.59, "optB88-vdW": 0.64, "RPBE": 0.67}, {"member": "Ni(111)", "rev-vdW-DF2": 0.66, "r²SCAN+rVV10": 0.8, "optB88-vdW": 0.71, "RPBE": 0.75}, {"member": "Pt(111)", "rev-vdW-DF2": 0.66, "r²SCAN+rVV10": 0.8, "optB88-vdW": 0.68, "RPBE": 0.64}, {"member": "Rh(111)", "rev-vdW-DF2": 0.69, "r²SCAN+rVV10": 0.77, "optB88-vdW": 0.73, "RPBE": 0.77}, {"member": "Ru(0001)", "rev-vdW-DF2": 0.71, "r²SCAN+rVV10": 0.8, "optB88-vdW": 0.76, "RPBE": 0.77}, {"member": "W(110)", "rev-vdW-DF2": 0.52, "r²SCAN+rVV10": 0.52, "optB88-vdW": 0.62, "RPBE": 0.63}], "agreement": {"margin": 0.05, "all methods but RPBE": {"on_each_member's_sign": {"agree": 9, "disagree": 0}, "on_each_pair's_order": {"agree": 12, "disagree": 2, "too_close_to_tell": 22}}, "all methods": {"on_each_member's_sign": {"agree": 9, "disagree": 0}, "on_each_pair's_order": {"agree": 10, "disagree": 6, "too_close_to_tell": 20}}, "r²SCAN+rVV10 against rev-vdW-DF2": {"on_each_member's_sign": {"agree": 9, "disagree": 0}, "on_each_pair's_order": {"agree": 14, "disagree": 0, "too_close_to_tell": 22}, "mean_difference": 0.0911, "mean_absolute_difference_as_percent_of_the_mean_size": 14.2, "mean_absolute_difference_in_changes_between_members_as_percent_of_their_mean_size": 99.2}, "optB88-vdW against rev-vdW-DF2": {"on_each_member's_sign": {"agree": 9, "disagree": 0}, "on_each_pair's_order": {"agree": 13, "disagree": 0, "too_close_to_tell": 23}, "mean_difference": 0.0567, "mean_absolute_difference_as_percent_of_the_mean_size": 8.8, "mean_absolute_difference_in_changes_between_members_as_percent_of_their_mean_size": 44.4}, "RPBE against rev-vdW-DF2": {"on_each_member's_sign": {"agree": 9, "disagree": 0}, "on_each_pair's_order": {"agree": 11, "disagree": 2, "too_close_to_tell": 23}, "mean_difference": 0.0356, "mean_absolute_difference_as_percent_of_the_mean_size": 15.9, "mean_absolute_difference_in_changes_between_members_as_percent_of_their_mean_size": 157.9}}}]}